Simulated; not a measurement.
{"material": "amorphous Al₆₆Ta₂₁Hf₁₃ oxide", "nominal_atomic_percent": {"Al": 23.78, "Hf": 4.68, "O": 63.96, "Ta": 7.57}, "how_its_cells_were_made": "The learned potential PET-MAD-S 1.6 cooled 6 melts of about 99 atoms (starting temperature 3200 to 4200 K) at 70 to 92 K/ps, with its pressure corrected to DFT's, to 45% of their starting temperature, and then to 300 K in a few ps. VASP, in r²SCAN+rVV10 without spin, then relaxed each glass's atoms and volume at 0 K. Springs kept the hot anions from pairing. So fast a quench leaves more disorder than a real glass has, and the composition may really crystallise or unmix.", "cells": 6, "density": {"method": "The volume that VASP's r²SCAN+rVV10 gave after the learned potential's quench.", "known_error": "It was 4% from the measured density (root mean square) in 45 oxide glasses and dense films.", "g_per_cm3": 5.65}, "thermal_conductivity": {"method": "Calculated by the harmonic theory of Allen and Feldman, in r²SCAN+rVV10 without spin, by our plane-wave PAW DFT code. That relaxed each cell's atoms again at its volume, to 0.003 eV/Å, and found its force constants by perturbation theory, at 500 eV and Γ. They were interpolated to 4×4×4 wavevectors, with the long-ranged forces of the Born charges. A mode's diffusivity sums its couplings to the others by the heat flux, and we gave that sum's delta function a Gaussian's standard deviation of 1.3 to 1.5 meV, which is four spacings of the lower half of the modes. The modes have Bose–Einstein statistics, and the structure is frozen at every temperature. Anharmonicity, the long free paths of sound waves, any electrons' heat and a film's interfaces are left out.", "known_error": "It usually reads low, and it failed its check on films. For about 55 bulk oxide glasses at room temperature, it gave a median 0.8 of the measured value, and 0.65 to 1.1 for eight in ten. About a quarter of those were measured as diffusivities, which we multiplied by our own heat capacities. For 19 oxide and nitride films the median was 0.8 too, but that range was 0.5 to 1.6, and it predicted the changes between one laboratory's films no better than assuming none. In–Zn and In–Ga–Zn oxides read 0.45 to 0.75, and no oxide of Hf or Zr could be checked. Other temperatures are nearly unchecked, and the cold values can be much lower still, as Si₃N₄'s was at 100 K.", "numerical_tests": "In tests on three to fourteen oxide cells each, other k-points, a higher cutoff or HSE06 moved the value at 300 K by under 2%. Twice the atoms moved Al₂O₃'s by 2%, and SiO₂'s by −1 ± 8%. VASP's force constants, with our own sum, agreed within 3% in two cells.", "at_300_k_w_per_m_k": 0.973, "its_standard_error_over_the_cells": 0.03, "by_cell_at_300_k_w_per_m_k": {"1": 1.08, "2": 0.913, "3": 0.909, "4": 0.995, "5": 1.02, "6": 0.922}, "thermal_diffusivity_at_300_k_mm2_per_s": 0.392, "by_temperature_w_per_m_k": {"100 K": 0.38, "150 K": 0.586, "200 K": 0.752, "250 K": 0.879, "300 K": 0.973, "400 K": 1.1, "500 K": 1.17, "600 K": 1.21}}, "minimum_thermal_conductivity": {"method": "Cahill and Pohl's formula, for comparison, with the speeds of sound from Voigt's averages of VASP's r²SCAN+rVV10 elastic constants. For those a learned potential proposed how the ions follow a strain.", "known_error": "For about 75 oxides and nitrides, the value at 300 K was a median 1.0 times the measured one, and 0.7 to 1.6 for eight in ten. Such cells' Young's moduli average about a fifth under the measured ones, so the speeds are probably a tenth low.", "longitudinal_and_transverse_speeds_km_per_s": [6.02, 3.23], "at_300_k_w_per_m_k": 1.2, "at_high_temperature_w_per_m_k": 1.4}, "thermodynamics": {"method": "Our harmonic sums over the same r²SCAN+rVV10 modes of our DFT code, at constant volume.", "known_error": "They weren't checked against measurements. They leave out anharmonicity, expansion, the glass transition and the configurational entropy.", "heat_capacity_j_per_g_k": {"100 K": 0.147, "150 K": 0.242, "200 K": 0.323, "250 K": 0.388, "300 K": 0.439, "400 K": 0.507, "500 K": 0.548, "600 K": 0.574}, "vibrational_entropy_at_300_k_j_per_k_and_mole_of_atoms": 15.6, "zero_point_energy_mev_per_atom": 83.0}, "vibrations": {"method": "Our sums over the same harmonic r²SCAN+rVV10 modes and Allen–Feldman diffusivities of our DFT code, with the cells pooled. A participation ratio is 1 where all atoms share a mode's energy equally.", "known_error": "They weren't checked against measurements. In four cells of various glasses, VASP's wavenumbers agreed within about 5 cm⁻¹ (root mean square). So small a cell describes the lowest band poorly, and overstates a localised mode's participation ratio.", "columns": ["per cent of the modes", "their mean diffusivity in mm²/s", "per cent of the conductivity at 300 K", "their mean participation ratio at Γ", "per cent of the infrared intensity at Γ, by the Born charges of every cell"], "by_wavenumber_per_cm": {"0 to 100": [5.5, 0.656, 13.4, 0.16, 0.6], "100 to 200": [12.7, 0.385, 17.5, 0.29, 3.0], "200 to 300": [14.5, 0.418, 20.0, 0.44, 8.0], "300 to 400": [14.5, 0.41, 17.7, 0.45, 12.8], "400 to 500": [13.0, 0.37, 12.4, 0.41, 15.6], "500 to 600": [12.1, 0.323, 8.5, 0.38, 18.1], "600 to 700": [9.5, 0.292, 5.0, 0.32, 18.3], "700 to 800": [8.2, 0.27, 3.1, 0.25, 13.3], "800 to 900": [6.7, 0.258, 1.9, 0.21, 7.0], "900 to 1000": [2.9, 0.177, 0.5, 0.09, 3.0], "1000 to 1100": [0.4, 0.046, 0.0, 0.03, 0.4]}}, "dielectric_response": {"method": "Perturbation theory in r²SCAN+rVV10 by our DFT code, on a shifted 2×2×2 mesh, with the ions' part from the harmonic modes at Γ. One soft mode can dominate that part in a cell, so these are medians over every cell.", "known_error": "These weren't themselves checked against measurements. In 356 oxide cells both constants were a median 2% above those of a method in VASP, whose static constant erred by about 25% against measured oxides. That one was 1.6 to 1.8 times too high for five of nine films with much La or Zr, and only 0.4 to 0.6 of the four highest measured constants, those of Nb₂O₅, SrTa₂O₆, LaLuO₃ and a bismuth borate.", "electronic_dielectric_constant": 3.47, "static_dielectric_constant": 12.4, "mean_born_charges_e": {"Al": 3.0, "Hf": 4.7, "O": -2.08, "Ta": 5.3}}, "run_times": ["r²SCAN+rVV10 relaxation, perturbation theory with a field and Allen–Feldman sums in our DFT code, 6 runs (97 to 103 atoms): 359 to 513 s each on 16 vCPUs (AMD EPYC)."]}